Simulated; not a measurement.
{"formula": "CaMn(PO4)2", "space_group": "P-3", "property": "magnetic ordering temperature, exchange couplings and magnons", "method": {"name": "r²SCAN+U (U = 1.7 eV on Mn) fit to collinear orders' energies, with a classical Monte Carlo", "program": "The DFT code and UppASD 6.0.2", "known_error": "On oxides and fluorides with a U it was mostly too low, and came within a quarter of the measured ordering temperature for 7 of 9 in our first test but only 1 of 11 in a second, where it gave 0.1 to 2 times the measured one, and it was far too high for a ferromagnetic iodide."}, "notes": ["These values belong to the calculated collinear order, which may well not be the real one, and another order would have others.", "The couplings are from the energies of collinear orders, with the relaxed crystal held. 6 runs were made, in cells of up to 24 atoms. The k-meshes have 40 to 50 points.", "They are fitted to E = −Σ J e·e over pairs of unit vectors, so a positive J favours parallel spins. There are 3 couplings, out to 8.4 Å, which take in those of longer bonds. The fit has no separate term for 2 bonds within that reach, the shortest at 8.20 Å, so their couplings are either missing or taken in by others. They have as many terms as there are energies, so nothing tests the fit.", "The model leaves out anisotropy, which can hold a collinear order against a small gain.", "The Curie–Weiss temperature is much rougher than an ordering temperature, and can have the wrong sign where couplings compete.", "A coupling's neighbours are the number of such pairs that an atom of its first site has, on average.", "With the same couplings, quantum spins S would have mean-field and Curie–Weiss temperatures (S + 1)/S times as large as these classical ones.", "With a U the couplings and magnons may still be too strong. Classical spins order too low, which can hide that in the temperature.", "The remaining notes are on the crystal's structure and ground state.", "In our tests on oxides, the gap in r²SCAN with a U missed measured ones by 0.5 eV on average, and was about as often too wide as too narrow.", "r²SCAN+U can choose the wrong magnetic order, or give one to a crystal that really has none."], "caution": "Some of these results are doubtful; see the notes after them.", "values": {"curie_temperature_K": null, "mean_field_temperature_K": null, "curie_weiss_temperature_K": 7.1, "model_keeps_the_order": false, "magnon_bandwidth_meV": null, "mean_spins_with_what_they_induce_μB": {"Mn": 3.0}, "chief_couplings": [{"pair": "Mn–Mn", "distance_Å": 4.74, "neighbours": 6, "J_meV": 0.31}, {"pair": "Mn–Mn", "distance_Å": 6.89, "neighbours": 2, "J_meV": 0.0}, {"pair": "Mn–Mn", "distance_Å": 8.36, "neighbours": 6, "J_meV": 0.0}]}, "structure": {"cell": {"a": 4.737, "c": 6.89}, "sites": [["Ca", "1a", 0, 0, 0], ["Mn", "1b", 0, 0, 0.5], ["P", "2d", "1/3", "2/3", 0.2615], ["O", "2d", "1/3", "2/3", 0.0428], ["O", "6g", 0.0513, 0.3343, 0.3316]], "relaxed_in": "r²SCAN+U (U = 1.7 eV on Mn)", "starting_structure": "a calculated one from the Alexandria database"}, "ground_state": {"method": "r²SCAN+U", "program": "dft", "energy_above_hull_meV_per_atom": 45, "magnetic_order": "ferromagnetic", "kind_of_order_is_decided_in_this_method": false}, "notes_on_the_results": {"notes": ["All of one atom's couplings add up to: Mn +1.84 meV.", "Cooled in UppASD, the model ends in another collinear order, 0.02 meV per spin below this order. That gain is 1.8% of the cooled state's energy. In that state the Mn–Mn pairs at 6.89 Å that are parallel in this order have a mean cosine of −1.00, and the Mn–Mn pairs at 8.36 Å that are parallel in this order have a mean cosine of −1.00.", "In a classical Monte Carlo (UppASD) the cooled state orders at 4.1 K, against 7.2 K in mean field. Since that state isn't the collinear order that was calculated, neither of its temperatures is given as a value. In one direction its order has next to no stiffness, since its layers or chains are hardly coupled or since couplings cancel, and a lone layer or chain of such spins never quite orders. So the Monte Carlo's figure is only an estimate: the temperature at which the order spreads across the finite sample that was simulated, or across one of its layers. Whether and where the real crystal orders would depend on its anisotropy and on quantum fluctuations, which are left out.", "The remaining notes are on the crystal's structure and ground state.", "The crystal lies 45 meV per atom above another structure of this formula, one from OQMD in space group C2/m.", "The magnetic order is undecided, since the lowest states are too close to rank with confidence.", "The gap depends on the order: in r²SCAN+U and on the same k-points, another state, with opposed spins and no net moment, has a gap that is 0.06 eV wider."]}, "run_times": {"this_property": ["r²SCAN+U single point, 4 runs (24 atoms, spin-polarised): from 9 s to 19 s (both of those: 45 k-points) on 16 vCPUs, summing to 48 s.", "r²SCAN+U single point, 2 runs (24 atoms, 50 k-points, spin-polarised): 11 to 13 s each on 4 vCPUs (AMD EPYC).", "UppASD, classical Heisenberg Monte Carlo temperature scan with the model's ground state (1 spin and 7 couplings per cell, supercells of some thousands of spins): 32 s on 16 vCPUs (AMD EPYC).", "Together these used 23 vCPU-minutes."]}}